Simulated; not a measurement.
{"formula": "Zr2VPdN", "space_group": "P4/mmm", "property": "electric field gradients and quadrupole couplings", "method": {"name": "r²SCAN", "program": "dft", "known_error": "In our tests on 74 crystals, none a known magnet or with a U, 83 quadrupole couplings lay typically 10% from the measured ones, but small ones can be far off, and in four salts with nearly degenerate d orbitals Fe's Mössbauer splittings were mostly 1.6 to 3 times too large."}, "notes": ["The gradients are for atoms at rest. Vzz is the tensor's principal value of largest size. A coupling is the size of eQVzz/h, for the isotope's tabulated quadrupole moment Q (Stone, IAEA, INDC(NDS)-0833, 2021).", "The gradients are those of the magnetic state, whose order, uneven filling of the orbitals or slight distortion can give a site a gradient or an asymmetry that the structure's symmetry forbids. Where it makes a site's atoms differ, the largest is given. An NQR line leaves out the hyperfine field of that order, which would split it.", "The remaining notes are on the crystal's structure and ground state.", "r²SCAN can give a metal moments that are too large, or that the real one lacks, and can choose the wrong order."], "caution": "Some of these results are doubtful; see the notes after them.", "structure": {"cell": {"a": 4.466, "c": 3.938}, "sites": [["Zr", "2e", 0, 0.5, 0.5], ["V", "1a", 0, 0, 0], ["Pd", "1c", 0.5, 0.5, 0], ["N", "1b", 0, 0, 0.5]], "relaxed_in": "r²SCAN", "starting_structure": "a calculated one from the Alexandria database"}, "values": {"sites": {"Zr": {"Vzz_1e21_V_per_m2": -12.6, "asymmetry": 0.25, "isotope": "91Zr", "quadrupole_coupling_size_MHz": 53.4, "highest_NQR_line_MHz": 15.8}, "V": {"Vzz_1e21_V_per_m2": -11.1, "asymmetry": 0.0, "Vzz_axis": "along c (towards a neighbouring N)", "isotope": "51V", "quadrupole_coupling_size_MHz": 14.0, "highest_NQR_line_MHz": 3.0}, "Pd": {"Vzz_1e21_V_per_m2": null}, "N": {"Vzz_1e21_V_per_m2": -0.89, "asymmetry": 0.0, "isotope": "14N", "quadrupole_coupling_size_MHz": 0.442, "highest_NQR_line_MHz": 0.331}}}, "ground_state": {"method": "r²SCAN", "program": "dft", "energy_above_hull_meV_per_atom": 37, "magnetic_order": "antiferromagnetic"}, "notes_on_the_results": {"notes": ["In 10²¹ V/m², Vzz comes out as +5.21 (asymmetry 0.00) at Pd. That isn't given as a value, since it's what is left of large parts that cancel, on which our codes have disagreed.", "By Löwdin's projections, V's d orbitals hold 3.83 electrons, and dxy + dx²−y² − (dxz + dyz)/2 − dz² is +0.01, with z along the axis of Vzz. These counts move charge from anions to cations, so they compare only between sites with like neighbours, and to about 0.03 electron. A positive imbalance makes Vzz more positive, but uneven p orbitals, which aren't counted, often outweigh it.", "At Zr and N, a coarser mesh of k-points may change the gradient by up to a quarter, or by 0.04 × 10²¹ V/m² where it is small."]}, "run_times": {"this_property": ["r²SCAN single point with electric field gradients, 2 runs (10 atoms, spin-polarised): 36 s (2,366 k-points) and 39 s (1,152 k-points) on 16 vCPUs (Intel Xeon).", "r²SCAN single point (10 atoms, 640 k-points, spin-polarised): 35 s on 16 vCPUs (Intel Xeon).", "Together these used 29 vCPU-minutes."]}}